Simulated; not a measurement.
{"formula": "AgTiF5", "space_group": "Immm", "property": "electronic permittivity and Born charges", "method": {"name": "HSE06 perturbation theory, with the ions held, on the structure from r²SCAN", "program": "dft", "known_error": "In our tests of HSE06 on 19 crystals without moments, the electronic permittivity was typically 2% from the measured one, and at worst 35% too low."}, "notes": ["The indices and the reflectance, at normal incidence, hold well below the gap and above the vibrations, and the polarisability is by Clausius and Mossotti's relation. A single permittivity is a mean over directions, and the single index and the reflectance follow from the mean electronic permittivity. The principal indices are listed lowest first, and the birefringence is their spread.", "Tensors have x along a and y in the plane of a and b, and a Born tensor is that of the atom at its site's listed position, with a row for each direction of the field. An element's sites are numbered in the structure's order.", "The structure's stability wasn't tested in HSE06.", "The remaining notes are on the crystal's structure and ground state.", "r²SCAN puts Cu's and Ag's filled d levels too high, so such a compound's gap is typically 1 to 2 eV too narrow, and can close."], "structure": {"cell": {"a": 3.897, "b": 6.775, "c": 8.36}, "sites": [["Ag", "2a", 0, 0, 0], ["Ti", "2c", 0.5, 0.5, 0], ["F", "2d", 0.5, 0, 0.5], ["F", "4h", 0, 0.274, 0.5], ["F", "4i", 0, 0, 0.281]], "relaxed_in": "r²SCAN", "starting_structure": "a calculated one from the Alexandria database"}, "values": {"electronic_permittivity": 2.48, "refractive_index": 1.57, "principal_refractive_indices": [1.522, 1.588, 1.61], "birefringence": 0.087, "reflectance_below_the_gap": 0.05, "electronic_polarisability_Å3_per_formula_unit": 8.69, "electronic_permittivity_tensor": [[2.32, 0, 0], [0, 2.59, 0], [0, 0, 2.52]], "born_charges_e": [{"site": "Ag", "mean": 1.41, "tensor": [[1.37, 0, 0], [0, 1.32, 0], [0, 0, 1.55]]}, {"site": "Ti", "mean": 4.92, "tensor": [[4.86, 0, 0], [0, 5.05, 0], [0, 0, 4.84]]}, {"site": "F1", "mean": -1.39, "tensor": [[-3.08, 0, 0], [0, -0.62, 0], [0, 0, -0.47]]}, {"site": "F2", "mean": -1.27, "tensor": [[-0.95, 0, 0], [0, -2.31, 0], [0, 0, -0.54]]}, {"site": "F3", "mean": -1.2, "tensor": [[-0.62, 0, 0], [0, -0.57, 0], [0, 0, -2.42]]}]}, "ground_state": {"method": "r²SCAN", "program": "dft", "energy_above_hull_meV_per_atom": 5, "magnetic_order": "none"}, "run_times": {"this_property": ["HSE06 single point (7 atoms, 45 k-points): 6 s on 16 vCPUs (Intel Xeon).", "HSE06 DFPT permittivity and Born charges with their ground state (7 atoms, 45 k-points, further k-points of its own for the field's response): 31 s on 16 vCPUs (Intel Xeon).", "Together these used 9.9 vCPU-minutes."]}}